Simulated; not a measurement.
{"material": "amorphous Sr₀.₇Ge₀.₃O₁.₃ on Si", "family": "amorphous insulators on silicon, germanium and other cubic channels", "design": {"channel": "Si", "host": "Sr", "guest": "Ge", "share": 0.3, "nitrogen": 0}, "what": "one cell of amorphous Sr₀.₇Ge₀.₃O₁.₃", "formula": "Sr32Ge14O60", "method": "Quenched from the melt with the learned potential PET-MAD, which also gave the vibrations, and relaxed with its cell in r²SCAN (our DFT code). The gap with vibrations is from one snapshot, so its difference from the gap at rest is noisy. A gap is at Γ. It passes over one filled level for every 20 anions, and up to as many empty ones that are spread over fewer than ten atoms. Our DFT code is version 0.2.0, and VASP is version 6.6.1, in our patched build r10. PET-MAD gives forces in two ways, as the gradient of its energy and by a quicker direct prediction, which needn't agree with it. This cell was quenched with the gradient, and the glasses in the method's own check against measurements with the direct forces. The optical permittivity is from r²SCAN in VASP.", "check_against_measurements": {"summary": "This method failed its check, against internal photoemission from one group on 12 channels and photoemission from seven groups on silicon. Between channels, a change in the insulator's conduction edge over the channel's valence edge was 0.68 eV off (root mean square), where 0.5 was allowed and predicting no change gives 0.70. A change of insulator was 0.69 eV off for electrons, against 0.64, and 0.87 for holes, against 0.92. Without silica, both were about twice as far off as predicting no change. Against internal photoemission, the conduction edges of insulators other than silica lay 0.5 eV too low on silicon, on average, and 0.5 eV too high on germanium. Barriers for holes were 0.7 eV too high on average, and Al₂O₃'s and HfO₂'s on silicon 0.9 to 2.3 eV too high. Nine of the alloy channels weren't compared, SiGe among them. The channel's gap, which the barrier for electrons subtracts, is unchecked, as are the density, the permittivity and the bonds.", "properties": {}}, "caveats": ["By our own rule, a cell is partly crystallised if its cations' strongest Bragg peak is over half a perfect crystal's. Glassy ones have 0.15 to 0.4 of it, and some lie between.", "The hybrid's gaps of these glasses can miss those of real films by about 2 eV either way. Silica's is 9.9 eV against a measured 8.9 (Afanas'ev and Stesmans, 2000)."], "quench_ps": 13.8, "partly_crystallised": false, "density_g_cm3": 4.247, "optical_permittivity_zz": 2.939, "gap_ev": {"r2scan": 2.893, "hse06": 3.887, "dielectric_dependent_pbe0": 5.413, "dielectric_dependent_pbe0_with_vibrations": 5.208}, "cations": {"Ge": {"anions_around": 4.0, "median_bond_angstrom": 1.761}, "Sr": {"anions_around": 5.812, "median_bond_angstrom": 2.55}}, "largest_force_left_ev_angstrom": 0.033, "structure_from_learned_potential": {"lattice_angstrom": [[12.331, 0.0, 0.0], [0.0, 12.331, 0.0], [0.0, 0.0, 12.331]], "sites_fractional": [["O", 0.3655, 0.5877, 0.9866], ["Sr", 0.0923, 0.0028, 0.1225], ["O", 0.9381, 0.5687, 0.7707], ["Sr", 0.3004, 0.9185, 0.6425], ["O", 0.0969, 0.6073, 0.2286], ["O", 0.8811, 0.3561, 0.2754], ["Ge", 0.3416, 0.4688, 0.634], ["Sr", 0.1169, 0.7811, 0.321], ["Sr", 0.7452, 0.6161, 0.8341], ["Ge", 0.7491, 0.8588, 0.7858], ["Ge", 0.3298, 0.0083, 0.0387], ["Ge", 0.3739, 0.7251, 0.418], ["Sr", 0.0003, 0.9145, 0.6129], ["O", 0.0715, 0.5645, 0.5595], ["O", 0.758, 0.2624, 0.1052], ["O", 0.3102, 0.0773, 0.1606], ["Sr", 0.8518, 0.4044, 0.6487], ["O", 0.5859, 0.5414, 0.9289], ["O", 0.8078, 0.1467, 0.3151], ["Sr", 0.631, 0.8544, 0.5464], ["O", 0.6246, 0.7863, 0.7627], ["O", 0.6556, 0.404, 0.3536], ["Sr", 0.7164, 0.46, 0.09], ["Ge", 0.8518, 0.2265, 0.2073], ["O", 0.1487, 0.7766, 0.653], ["O", 0.7837, 0.2446, 0.56], ["O", 0.0624, 0.4542, 0.9218], ["Sr", 0.6423, 0.6964, 0.3064], ["O", 0.8592, 0.5503, 0.9907], ["Sr", 0.3978, 0.7367, 0.1312], ["Sr", 0.8427, 0.9444, 0.0076], ["Sr", 0.5558, 0.3861, 0.7891], ["O", 0.0029, 0.0507, 0.4638], ["Sr", 0.6482, 0.1923, 0.4332], ["O", 0.4784, 0.245, 0.5459], ["O", 0.2446, 0.6689, 0.4645], ["O", 0.9114, 0.282, 0.7958], ["O", 0.9541, 0.0814, 0.6959], ["Ge", 0.1334, 0.071, 0.414], ["Sr", 0.8858, 0.9487, 0.3307], ["Sr", 0.195, 0.787, 0.8693], ["O", 0.8262, 0.7914, 0.8834], ["Sr", 0.8834, 0.6691, 0.535], ["Sr", 0.6174, 0.5184, 0.5329], ["O", 0.2455, 0.0397, 0.4965], ["Sr", 0.9431, 0.6723, 0.1379], ["O", 0.808, 0.8712, 0.6563], ["Ge", 0.004, 0.2079, 0.7178], ["O", 0.5944, 0.0481, 0.5965], ["O", 0.0062, 0.0524, 0.9477], ["Ge", 0.5052, 0.1491, 0.6478], ["O", 0.3081, 0.4298, 0.5032], ["O", 0.3041, 0.3664, 0.7269], ["Sr", 0.7593, 0.1221, 0.7083], ["O", 0.5471, 0.0723, 0.282], ["O", 0.4692, 0.3613, 0.989], ["O", 0.8508, 0.4809, 0.4624], ["O", 0.319, 0.7851, 0.3013], ["O", 0.1248, 0.1898, 0.8026], ["O", 0.5293, 0.8484, 0.2131], ["Ge", 0.9777, 0.5675, 0.9085], ["O", 0.1472, 0.2129, 0.3928], ["O", 0.7141, 0.9834, 0.847], ["O", 0.1863, 0.3064, 0.0296], ["O", 0.9688, 0.806, 0.4412], ["O", 0.2312, 0.0706, 0.9491], ["Sr", 0.1919, 0.5014, 0.0761], ["Sr", 0.5127, 0.9688, 0.8223], ["Sr", 0.0025, 0.2734, 0.9782], ["Sr", 0.3122, 0.2526, 0.8996], ["O", 0.0586, 0.6703, 0.9651], ["O", 0.4696, 0.5172, 0.6631], ["Ge", 0.1737, 0.6555, 0.5907], ["Sr", 0.4631, 0.6689, 0.7962], ["O", 0.9599, 0.8689, 0.1619], ["Ge", 0.1161, 0.0555, 0.8601], ["O", 0.1514, 0.9843, 0.3034], ["Ge", 0.7907, 0.454, 0.3383], ["O", 0.424, 0.8267, 0.5024], ["O", 0.273, 0.4176, 0.2438], ["O", 0.6995, 0.9933, 0.1328], ["Ge", 0.4772, 0.5019, 0.0169], ["Sr", 0.208, 0.2429, 0.2037], ["O", 0.384, 0.0928, 0.6987], ["Sr", 0.9407, 0.238, 0.4494], ["O", 0.4664, 0.6229, 0.3865], ["O", 0.7856, 0.5639, 0.2448], ["Sr", 0.4433, 0.4425, 0.315], ["O", 0.1397, 0.9508, 0.7731], ["O", 0.6951, 0.6822, 0.4867], ["O", 0.28, 0.8753, 0.0483], ["O", 0.6949, 0.4835, 0.7056], ["Sr", 0.1076, 0.4469, 0.7319], ["O", 0.6948, 0.896, 0.3529], ["O", 0.5736, 0.1952, 0.7657], ["O", 0.3734, 0.8302, 0.8022], ["Sr", 0.2706, 0.2303, 0.5675], ["Sr", 0.3668, 0.9778, 0.3275], ["Ge", 0.6213, 0.9536, 0.2446], ["O", 0.2602, 0.5833, 0.6847], ["O", 0.5236, 0.5351, 0.1489], ["O", 0.053, 0.2931, 0.6148], ["Sr", 0.1515, 0.491, 0.3755], ["O", 0.4546, 0.0487, 0.9878], ["O", 0.978, 0.1803, 0.1598], ["Sr", 0.5852, 0.1515, 0.0965]]}, "structure_after_r2scan": {"lattice_angstrom": [[12.258, -0.046, 0.037], [-0.046, 12.344, 0.114], [0.037, 0.114, 12.355]], "sites_fractional": [["O", 0.3642, 0.5849, 0.9864], ["Sr", 0.0892, 0.0094, 0.1235], ["O", 0.9386, 0.5701, 0.77], ["Sr", 0.3012, 0.9179, 0.642], ["O", 0.0965, 0.6081, 0.2282], ["O", 0.8806, 0.3587, 0.2718], ["Ge", 0.3427, 0.4682, 0.6337], ["Sr", 0.1147, 0.7811, 0.319], ["Sr", 0.7449, 0.6147, 0.8314], ["Ge", 0.7486, 0.858, 0.7879], ["Ge", 0.3294, 0.0064, 0.0381], ["Ge", 0.3732, 0.7259, 0.4177], ["Sr", 0.0009, 0.9135, 0.6154], ["O", 0.0704, 0.5623, 0.5614], ["O", 0.7582, 0.2641, 0.1042], ["O", 0.307, 0.0741, 0.1587], ["Sr", 0.8548, 0.4046, 0.6453], ["O", 0.5844, 0.5402, 0.9278], ["O", 0.8082, 0.1481, 0.3161], ["Sr", 0.6315, 0.8547, 0.5488], ["O", 0.6236, 0.7857, 0.7644], ["O", 0.6574, 0.4046, 0.3551], ["Sr", 0.7153, 0.4617, 0.0924], ["Ge", 0.8511, 0.2286, 0.2069], ["O", 0.1502, 0.7746, 0.6525], ["O", 0.7863, 0.2451, 0.5585], ["O", 0.0597, 0.4533, 0.9224], ["Sr", 0.6469, 0.7026, 0.3092], ["O", 0.8573, 0.5507, 0.9898], ["Sr", 0.4004, 0.7313, 0.136], ["Sr", 0.8398, 0.943, 0.0086], ["Sr", 0.5567, 0.3859, 0.79], ["O", 0.0024, 0.0522, 0.4666], ["Sr", 0.6479, 0.1935, 0.4328], ["O", 0.4812, 0.2491, 0.5469], ["O", 0.2442, 0.6672, 0.4645], ["O", 0.9166, 0.2835, 0.7924], ["O", 0.9545, 0.0804, 0.6979], ["Ge", 0.1334, 0.071, 0.414], ["Sr", 0.888, 0.9496, 0.3336], ["Sr", 0.1974, 0.7865, 0.8743], ["O", 0.8238, 0.7897, 0.887], ["Sr", 0.8843, 0.6681, 0.5403], ["Sr", 0.617, 0.517, 0.532], ["O", 0.2462, 0.0394, 0.4954], ["Sr", 0.9429, 0.673, 0.1352], ["O", 0.8086, 0.8691, 0.6584], ["Ge", 0.0067, 0.2066, 0.7156], ["O", 0.5937, 0.0494, 0.5993], ["O", 0.0012, 0.0526, 0.947], ["Ge", 0.5053, 0.1514, 0.649], ["O", 0.3099, 0.4306, 0.5032], ["O", 0.3049, 0.364, 0.7268], ["Sr", 0.7595, 0.1228, 0.7089], ["O", 0.5456, 0.0752, 0.2806], ["O", 0.469, 0.3581, 0.9905], ["O", 0.8561, 0.4821, 0.4586], ["O", 0.3175, 0.7866, 0.3013], ["O", 0.1268, 0.1866, 0.801], ["O", 0.5301, 0.8512, 0.2131], ["Ge", 0.9769, 0.5676, 0.9076], ["O", 0.1489, 0.2127, 0.3904], ["O", 0.7135, 0.9822, 0.8468], ["O", 0.188, 0.3034, 0.0268], ["O", 0.9701, 0.8066, 0.445], ["O", 0.2244, 0.0642, 0.9525], ["Sr", 0.1894, 0.5, 0.0743], ["Sr", 0.5118, 0.9693, 0.8226], ["Sr", 0.0026, 0.271, 0.9766], ["Sr", 0.3152, 0.2451, 0.8991], ["O", 0.0594, 0.6683, 0.9646], ["O", 0.4705, 0.5181, 0.6634], ["Ge", 0.173, 0.6539, 0.5912], ["Sr", 0.4618, 0.6676, 0.7968], ["O", 0.9582, 0.8691, 0.164], ["Ge", 0.1125, 0.0521, 0.8596], ["O", 0.1472, 0.9846, 0.3045], ["Ge", 0.7926, 0.4558, 0.3371], ["O", 0.4236, 0.8261, 0.5015], ["O", 0.2719, 0.4201, 0.2435], ["O", 0.6984, 0.9984, 0.1313], ["Ge", 0.4753, 0.4986, 0.0169], ["Sr", 0.2122, 0.2443, 0.2028], ["O", 0.3822, 0.0944, 0.6985], ["Sr", 0.9431, 0.2388, 0.4465], ["O", 0.4672, 0.6265, 0.3831], ["O", 0.785, 0.5671, 0.2444], ["Sr", 0.4412, 0.4451, 0.3193], ["O", 0.1377, 0.9476, 0.775], ["O", 0.6958, 0.6835, 0.4892], ["O", 0.2888, 0.8707, 0.0484], ["O", 0.6975, 0.4831, 0.7025], ["Sr", 0.1085, 0.443, 0.7349], ["O", 0.6943, 0.9008, 0.3539], ["O", 0.5735, 0.1958, 0.7666], ["O", 0.3741, 0.8304, 0.8017], ["Sr", 0.2701, 0.23, 0.568], ["Sr", 0.3659, 0.9769, 0.326], ["Ge", 0.6209, 0.9579, 0.2447], ["O", 0.2602, 0.5807, 0.6842], ["O", 0.5217, 0.5309, 0.1479], ["O", 0.0574, 0.2917, 0.6115], ["Sr", 0.148, 0.4906, 0.3758], ["O", 0.4497, 0.0577, 0.9819], ["O", 0.9783, 0.1831, 0.1607], ["Sr", 0.5838, 0.1552, 0.0909]]}, "run_times": ["r²SCAN and HSE06 on the channel's crystal in our DFT code (8 atoms): 26 s on 16 vCPUs (Intel Xeon).", "melt and quench of the insulator on the channel with PET-MAD, 10 runs (219 atoms): 464 to 1,565 s each on 16 vCPUs (AMD EPYC, Intel Xeon).", "r²SCAN relaxation of the stack in our DFT code, 10 runs (219 atoms): 166 to 361 s each on 16 vCPUs (AMD EPYC, Intel Xeon).", "melt, quench and vibrations of the glass with PET-MAD, on its energy's gradient, 6 runs (106 atoms): 3,938 to 4,047 s each on 4 vCPUs (AMD EPYC).", "r²SCAN relaxation of the glass in our DFT code, 6 runs (106 atoms): 134 to 615 s each on 16 vCPUs (AMD EPYC, Intel Xeon).", "levels of the glass in our DFT code, once with HSE06 and twice with dielectric-dependent PBE0, 6 runs (106 atoms): 355 to 1,009 s each on 16 vCPUs (AMD EPYC, Intel Xeon)."]}